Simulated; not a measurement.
{"formula": "ZrPd6Ag", "space_group": "P4/mmm", "property": "relaxed structure and formation energy", "method": {"name": "r²SCAN", "program": "dft", "known_error": "On alloys and other crystals with few anions or none in our tests, it missed measured formation enthalpies by 0.05 eV per atom and volumes by 1.5% on average. Its competing phases and elements may have used any of our builds. Put on one zero, their energies agreed within 0.13 meV per atom in nine of ten, but about one magnetic run in fifty ended in another state."}, "notes": ["A learned potential took the relaxation's first steps, and DFT finished it. No distortion of lower symmetry was looked for, except any that an order of spins or orbitals brings, so the crystal may be unstable against one.", "The hull is built from a list of measured and predicted phases of these elements, in the same method. Most of those were relaxed by a learned potential and then loosely by DFT, which in a few left the potential's cell as it was.", "In our tests the cohesive energies of 22 transition metals missed by 0.4 eV per atom on average, and a compound carries its elements' errors in proportion.", "The states at the Fermi level are averaged over about 0.1 eV.", "A label such as Pd1 counts that element's sites, in the structure's order.", "The formation energy is relative to ω-Zr (lower in r²SCAN than its usual form), fcc Pd (ferromagnetic in r²SCAN, unlike the real metal; the moments lower that metal by about 10 meV per Pd atom) and fcc Ag.", "Our list of phases has no other structure of this formula, so none was compared."], "structure": {"cell": {"a": 5.638, "c": 3.964}, "sites": [["Zr", "1a", 0, 0, 0], ["Pd", "2f", 0, 0.5, 0], ["Pd", "4k", 0.2486, 0.2486, 0.5], ["Ag", "1c", 0.5, 0.5, 0]], "relaxed_in": "r²SCAN", "before_relaxation": {"source": "a guess, made by putting other elements into another crystal's structure, and relaxing or resizing it with learned potentials", "space_group": "P4/mmm", "cell": {"a": 5.66, "c": 3.968}, "sites": [["Zr", "1a", 0, 0, 0], ["Pd", "2f", 0, 0.5, 0], ["Pd", "4k", 0.2479, 0.2479, 0.5], ["Ag", "1c", 0.5, 0.5, 0]]}}, "values": {"formation_energy_eV_per_atom": -0.473, "energy_above_hull_meV_per_atom": 9, "cohesive_energy_eV_per_atom": 4.62, "band_gap_eV": 0.0, "states_at_fermi_level_per_eV_per_atom": 0.62, "unenhanced_sommerfeld_coefficient_mJ_per_K2_per_mol_of_atoms": 1.45, "density_g_per_cm3": 11.04, "volume_Å3_per_atom": 15.75, "magnetic_order": "none", "dimensions_of_bonding": 3, "is_polar": false, "nearest_neighbours_Å": {"Pd–Pd": 2.8, "Zr–Pd": 2.8, "Pd–Ag": 2.82}, "neighbours": {"Zr": "12 Pd (8 at 2.80 and 4 at 2.82 Å) [cuboctahedron]", "Pd1": "8 Pd at 2.81 Å, 2 Zr at 2.82 Å and 2 Ag at 2.82 Å [cuboctahedron]", "Pd2": "2 Zr at 2.80 Å, 8 Pd (2 at 2.80, 4 at 2.81 and 2 at 2.83 Å) and 2 Ag at 2.82 Å [cuboctahedron]", "Ag": "12 Pd at 2.82 Å [cuboctahedron]"}, "shortest_distances_of_other_pairs_Å": {"Zr–Zr": 3.96, "Ag–Ag": 3.96, "Zr–Ag": 3.99}, "lowest_mixture_of_other_formulas": [{"formula": "ZrPd5", "space_group": "Cmmm", "share_of_atoms": 0.583, "formation_energy_eV_per_atom": -0.617, "structure_is_by_analogy": true}, {"formula": "ZrPd8", "space_group": "I4/mmm", "share_of_atoms": 0.25, "formation_energy_eV_per_atom": -0.439, "structure_is_by_analogy": true}, {"formula": "PdAg3", "space_group": "P4/mmm", "share_of_atoms": 0.167, "formation_energy_eV_per_atom": -0.075, "structure_is_by_analogy": true}], "energy_above_that_mixture_meV_per_atom": 9}, "notes_on_the_results": {"notes": ["The relaxed crystal is itself among the listed phases, one built by analogy with a form of ZrPd₆Cu.", "No lower state came from starting with parallel spins."]}, "run_times": {"relaxation_and_ground_state": ["The learned potential PET-MAD, first guess at the structure, which DFT may not use (8 atoms): 10 s on 4 vCPUs (AMD EPYC).", "r²SCAN single point, 5 runs (8 atoms): from 7 s (250 k-points, light settings) to 16 s (686 k-points) on 4 vCPUs (AMD EPYC), summing to 59 s.", "r²SCAN relaxation (8 atoms, 300 k-points, 6 steps): 15 s on 4 vCPUs (AMD EPYC).", "r²SCAN relaxation (8 atoms, 686 k-points, 5 steps): 9 s on 16 vCPUs (AMD EPYC).", "r²SCAN single point with band energies (8 atoms, 350 k-points, bands at 183 k-points): 21 s on 4 vCPUs (AMD EPYC).", "Together these used 9.4 vCPU-minutes."]}}